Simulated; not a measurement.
{"formula": "Tl3SmHo2S6", "space_group": "C2/m", "property": "electric field gradients and quadrupole couplings", "method": {"name": "r²SCAN+rVV10", "program": "our DFT code", "known_error": "In our tests on 74 crystals, 83 quadrupole couplings of various elements lay typically 10% from the measured ones, and within 25% four times in five, though small ones can be far off."}, "notes": ["The gradients are for atoms at rest. Vzz is the tensor's principal value of largest size. A coupling is the size of eQVzz/h, for the isotope's tabulated quadrupole moment Q (Stone, IAEA, INDC(NDS)-0833, 2021). A site's number counts its element's sites in the structure's order.", "Spin–orbit coupling is left out, which can move the gradients at and beside Tl. In our tests it moved some heavy elements' by next to nothing, and Bi's in Bi₂Se₃ by over half.", "We haven't compared a gradient at Tl1 and Tl2 with measurement, so the known error doesn't cover it.", "Any hyperfine field from the 4f moments of Sm and Ho is left out.", "The remaining notes are on the crystal's structure and ground state.", "Sm and Ho are calculated as trivalent, with their 4f electrons held in the core, so those moments and levels are left out. Their PAW files are pslibrary's, regenerated with an added f projector that was set by agreement with VASP.", "Sm's empty 4f level may really lie below the conduction band, and narrow the gap.", "The gap in r²SCAN+rVV10 is typically 20 to 30% too narrow, by our tests.", "With spin–orbit coupling a gap in r²SCAN+rVV10 is usually too narrow, so it needn't be nearer the real one than the gap without.", "The ground state's values with spin–orbit coupling are our DFT code's without it, plus the changes that VASP finds in r²SCAN, since our DFT code can't add it with our PAW files that hold 4f electrons in the core."], "caution": "The crystal's structure or ground state is in some doubt; see the notes after the results.", "structure": {"cell": {"a": 6.935, "b": 12.009, "c": 7.804, "beta": 107.22}, "sites": [["Tl", "2a", 0, 0, 0], ["Tl", "4g", 0, 0.3346, 0], ["Sm", "2d", 0, 0.5, 0.5], ["Ho", "4h", 0, 0.1667, 0.5], ["S", "4i", 0.2261, 0, 0.6996], ["S", "8j", 0.2374, 0.3297, 0.7013]], "relaxed_in": "r²SCAN+rVV10", "starting_structure": "a calculated one from the Alexandria database"}, "values": {"sites": {"Tl1": {"Vzz_1e21_V_per_m2": -7.83, "asymmetry": 0.16}, "Tl2": {"Vzz_1e21_V_per_m2": -7.56, "asymmetry": 0.13}, "Sm": {"Vzz_1e21_V_per_m2": null}, "Ho": {"Vzz_1e21_V_per_m2": null}, "S1": {"Vzz_1e21_V_per_m2": 1.04, "asymmetry": 0.2, "Vzz_axis": "at 56° to its shortest bond (to Ho)", "isotope": "33S", "quadrupole_coupling_size_MHz": 1.75, "highest_NQR_line_MHz": 0.879}, "S2": {"Vzz_1e21_V_per_m2": 1.15, "asymmetry": 0.13, "Vzz_axis": "at 55° to its shortest bond (to Ho)", "isotope": "33S", "quadrupole_coupling_size_MHz": 1.93, "highest_NQR_line_MHz": 0.968}}}, "ground_state": {"method": "r²SCAN+rVV10", "program": "our DFT code", "energy_above_hull_meV_per_atom": 2, "magnetic_order_without_4f_moments": "none"}, "notes_on_the_results": {"notes": ["In 10²¹ V/m², Vzz comes out as +4.58 (asymmetry 0.18) at Sm and +2.86 (asymmetry 0.12) at Ho. That isn't given as a value, since the 4f electrons are frozen as a round shell, which leaves out their own gradient.", "By Löwdin's projections, S1's p orbital along the axis of Vzz holds 1.56 electrons, and the two across it 1.60 each on average; S2's p orbital along the axis of Vzz holds 1.56 electrons, and the two across it 1.60 each on average. These counts move charge from anions to cations, so they compare only between sites with like neighbours, and to about 0.03 electron. In our tests an imbalance of under 0.2 electron followed the gradient poorly.", "The remaining notes are on the crystal's structure and ground state.", "The ground state's band edges weren't searched for again with spin–orbit coupling, so its gap with that may be too wide."]}, "run_times": {"this_property": ["Our DFT code, r²SCAN+rVV10 single point with electric field gradients (12 atoms, 135 k-points): 12 s on 16 vCPUs (Intel Xeon).", "Our DFT code, r²SCAN+rVV10 single point (12 atoms, 135 k-points): 20 s on 16 vCPUs (Intel Xeon).", "Together these used 8.5 vCPU-minutes."]}}